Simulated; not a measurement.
{"formula": "BaCu3O4", "space_group": "Cmmm", "property": "phonon spectrum", "method": {"name": "harmonic phonons by finite displacements in r²SCAN", "program": "The DFT code for the forces and phonopy 4.13 for the interpolation, with our own scripts for the force constants and sums", "known_error": "In our tests of r²SCAN on magnetic insulators, mostly with a U, the highest optical frequency at Γ, without any longitudinal shift, was typically 1% from the measured one and at worst 35% (17 crystals), and the entropy, which lacks the spins' part, up to 22% too low (4)."}, "notes": ["The force constants are from frozen waves at 9 distinct wavevectors, on a superlattice that is at least 11 Å across.", "The LO–TO splitting is from Born charges and ε∞ found by perturbation theory with PBEsol+U, on the crystal as relaxed in PBEsol+U, with a U of 7 eV on Cu, so the longitudinal modes and the highest frequency are less sure than the rest.", "The optical frequencies at Γ are without the shift of the longitudinal modes.", "The sums over the modes are given whether or not the crystal survives to each temperature, and leave out anharmonicity, thermal expansion and the spins' part.", "An instability between the calculated wavevectors could be missed, as could a weak one to a uniform strain.", "The Debye temperature is that of a Debye spectrum with the same mean frequency, and can lie far from the usual one, which rests on the sound waves.", "The dispersion's lines are in the reciprocal axes of the conventional cell, and run from Γ up to the wave that doubles the primitive cell. A point with * is interpolated, which is least sure for the lowest branches, and can make a real mode imaginary. At ζ = 0 the longitudinal modes have their shift for that direction.", "Wavevectors q are in the reciprocal axes of the conventional cell. After ≡ comes the shortest equivalent one.", "The remaining notes are on the crystal's structure and ground state.", "r²SCAN can choose the wrong magnetic order, or give one to a crystal that really has none."], "caution": "The crystal's structure or ground state is in some doubt; see the notes after the results.", "structure": {"cell": {"a": 5.508, "b": 10.974, "c": 3.955}, "sites": [["Ba", "2a", 0, 0, 0], ["Cu", "2c", 0.5, 0, 0.5], ["Cu", "4j", 0, 0.2472, 0.5], ["O", "8q", 0.2425, 0.3721, 0.5]], "relaxed_in": "r²SCAN", "starting_structure": "a calculated one from the Materials Project"}, "values": {"has_imaginary_modes": false, "highest_frequency_cm-1": 614, "optical_frequencies_at_gamma_cm-1": [111, 114, 116, 129, 130, 148, 153, 179, 233, 245, 268, 292, 303, 382, 424, 497, 504, 526, 556, 582, 593], "highest_longitudinal_frequency_at_gamma_cm-1": 613, "frequencies_at_zone_boundary_cm-1": {"q = (1, 0, 1/2) ≡ (0, 1, 1/2)": [32, 87, 93, 104, 112, 126, 138, 155, 195, 215, 216, 227, 241, 270, 271, 302, 369, 432, 470, 510, 539, 566, 572, 607], "q = (1/2, 1/2, 1/2)": [39, 67, 98, 114, 124, 131, 134, 197, 199, 211, 214, 230, 239, 255, 263, 292, 438, 456, 482, 487, 515, 554, 573, 578], "q = (1, 0, 0) ≡ (0, 1, 0)": [42, 77, 82, 101, 104, 119, 130, 139, 178, 202, 210, 213, 226, 244, 257, 304, 374, 427, 473, 508, 563, 570, 594, 611], "q = (1/2, 1/2, 0)": [46, 87, 89, 101, 105, 124, 133, 151, 192, 203, 210, 214, 231, 237, 244, 298, 431, 482, 486, 494, 515, 574, 575, 582], "q = (0, 0, 1/2)": [69, 72, 78, 87, 90, 130, 147, 157, 165, 184, 188, 229, 243, 287, 298, 321, 377, 432, 501, 504, 527, 535, 581, 589]}, "dispersion_cm-1": {"(ζ, 0, 0)": {"ζ = 0": [0, 0, 0, 114, 116, 122, 129, 130, 148, 153, 179, 233, 245, 268, 292, 303, 382, 425, 497, 504, 556, 582, 593, 606], "ζ = 1/4*": [27, 50, 91, 96, 112, 121, 141, 144, 152, 175, 182, 203, 261, 263, 266, 304, 407, 445, 487, 501, 543, 570, 590, 601], "ζ = 1/2*": [53, 80, 85, 101, 103, 126, 149, 163, 174, 177, 213, 218, 233, 242, 265, 283, 427, 478, 493, 504, 507, 554, 582, 594], "ζ = 3/4*": [54, 80, 88, 98, 104, 122, 139, 160, 174, 181, 205, 221, 240, 247, 254, 292, 393, 446, 485, 506, 563, 566, 583, 585], "ζ = 1": [42, 77, 82, 101, 104, 119, 130, 139, 178, 202, 210, 213, 226, 244, 257, 304, 374, 427, 473, 508, 563, 570, 594, 611]}, "(0, ζ, 0)": {"ζ = 0": [0, 0, 0, 111, 114, 125, 129, 130, 148, 153, 179, 233, 245, 268, 292, 308, 382, 424, 504, 526, 545, 556, 593, 613], "ζ = 1/4*": [13, 24, 53, 110, 112, 127, 129, 131, 133, 171, 179, 233, 239, 267, 293, 304, 387, 415, 504, 532, 534, 565, 589, 614], "ζ = 1/2*": [25, 47, 91, 102, 107, 122, 131, 134, 144, 179, 190, 225, 230, 264, 290, 298, 390, 406, 496, 521, 549, 571, 586, 614], "ζ = 3/4*": [37, 68, 89, 103, 103, 120, 130, 138, 179, 183, 204, 209, 228, 260, 267, 302, 379, 418, 482, 512, 564, 566, 591, 612], "ζ = 1": [42, 77, 82, 101, 104, 119, 130, 139, 178, 202, 210, 213, 226, 244, 257, 304, 374, 427, 473, 508, 563, 570, 594, 611]}, "(0, 0, ζ)": {"ζ = 0": [0, 0, 0, 111, 116, 129, 130, 144, 148, 153, 179, 233, 245, 292, 303, 332, 382, 424, 497, 504, 526, 556, 582, 593], "ζ = 1/8*": [19, 20, 37, 109, 112, 131, 139, 146, 151, 152, 180, 233, 245, 291, 302, 329, 381, 425, 498, 503, 526, 553, 582, 592], "ζ = 1/4": [38, 40, 66, 102, 103, 132, 150, 150, 157, 160, 183, 231, 244, 289, 300, 324, 380, 428, 501, 502, 526, 546, 582, 591], "ζ = 3/8*": [57, 59, 84, 90, 95, 131, 148, 155, 162, 178, 186, 230, 243, 288, 298, 321, 378, 431, 501, 503, 527, 538, 581, 590], "ζ = 1/2": [69, 72, 78, 87, 90, 130, 147, 157, 165, 184, 188, 229, 243, 287, 298, 321, 377, 432, 501, 504, 527, 535, 581, 589]}}, "density_of_states": {"bin_width_cm-1": 40, "percent_of_modes": [1, 8, 13, 11, 10, 11, 9, 6, 0, 2, 5, 2, 9, 5, 10, 1]}, "mean_frequency_cm-1": 284, "mean_frequency_by_element_cm-1": {"Ba": 99, "Cu": 219, "O": 379}, "debye_temperature_of_the_mean_frequency_K": 545, "widest_gap_cm-1": 37, "branch_groups": [{"branches": 16, "range_cm-1": [0, 332], "kinetic_energy_percent": {"Cu": 50, "O": 32, "Ba": 19}}, {"branches": 8, "range_cm-1": [369, 614], "kinetic_energy_percent": {"O": 87, "Cu": 13}}], "zero_point_energy_meV_per_atom": 52.8, "vibrational_free_energy_meV_per_atom": {"50 K": 52, "100 K": 50, "200 K": 37, "298 K": 15, "600 K": -90, "1000 K": -287}, "vibrational_entropy_J_per_K_mol_atoms": {"50 K": 2.4, "100 K": 7.6, "200 K": 17.4, "298 K": 25.1, "600 K": 40.8, "1000 K": 53.1}, "isochoric_heat_capacity_J_per_K_mol_atoms": {"50 K": 4.8, "100 K": 10.7, "200 K": 17.5, "298 K": 20.7, "600 K": 23.7, "1000 K": 24.5}, "isochoric_specific_heat_at_298_K_J_per_g_K": 0.423, "mean_on_site_force_constant_N_per_m": {"Ba": 91, "Cu": 240, "O": 163}, "rms_displacement_along_one_axis_at_298_K_Å": {"Ba": 0.093, "Cu": 0.088, "O": 0.107}, "rms_displacement_along_one_axis_at_0_K_Å": {"Ba": 0.038, "Cu": 0.042, "O": 0.063}, "rms_displacement_by_axis_at_298_K_Å": {"Ba": {"a": 0.092, "b": 0.096, "c": 0.09}, "Cu": {"a": 0.066, "b": 0.065, "c": 0.122}, "O": {"a": 0.076, "b": 0.075, "c": 0.152}}}, "ground_state": {"method": "r²SCAN", "program": "dft", "energy_above_hull_meV_per_atom": 11, "magnetic_order": "antiferromagnetic"}, "notes_on_the_results": {"notes": ["The zone's boundary is listed only where a wave doubles the cell. The softest mode there has 49% of its kinetic energy on Cu, 38% on Ba and 13% on O. Cu moves furthest.", "The forces are those of its calculated antiferromagnetic order at 0 K.", "The remaining notes are on the crystal's structure and ground state.", "Learned potentials relaxed some other structures of this formula and put them higher, and DFT didn't calculate them, so one may still be lower.", "Without a U, the gap in r²SCAN of a compound with moments on an open d shell can be several times too narrow."]}, "run_times": {"this_property": ["r²SCAN single point, 42 runs (spin-polarised): from 38 s (16 atoms, 256 k-points) to 5.2 min (32 atoms, 128 k-points) on 16 vCPUs, summing to 63 min.", "r²SCAN single point, 13 runs (32 atoms, 128 k-points, spin-polarised): 6 to 8 s each on one H100 GPU, summing to 86 s.", "PBEsol+U single point, 6 runs (16 atoms, spin-polarised): from 6 s (24 k-points, light settings) to 21 s (192 k-points) on 4 vCPUs (AMD EPYC), summing to 71 s.", "PBEsol+U search for the lowest filling of the orbitals, 2 runs (16 atoms, 18 k-points, spin-polarised, light settings): 5 to 11 s each on 4 vCPUs (AMD EPYC).", "PBEsol+U relaxation (16 atoms, 108 k-points, spin-polarised, 5 steps): 12 s on 16 vCPUs (AMD EPYC).", "PBEsol+U single point with band energies, 3 runs (16 atoms, 180 k-points, spin-polarised): from 11 s (bands at 26 k-points) to 23 s (bands at 99 k-points) on 16 vCPUs (AMD EPYC), summing to 51 s.", "PBEsol+U DFPT permittivity and Born charges with their ground state (16 atoms, 96 k-points, 672-point k-mesh for the field's response in a reduced basis, spin-polarised): 5.5 min on 32 vCPUs (AMD EPYC).", "phonopy, phonon spectrum and thermal properties from given force constants (8 atoms): 2 s on 4 vCPUs (Intel Xeon).", "phonopy, phonon density of states from given force constants (8 atoms): 2 s on 4 vCPUs (AMD EPYC).", "phonopy, phonon dispersion from given force constants (8 atoms): 1 s on 4 vCPUs (Intel Xeon).", "Together these used 20 vCPU-hours and 86 s of an H100."]}}